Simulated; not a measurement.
{"formula": "AgCu2PS4", "space_group": "I-42m", "property": "Pockels effect", "method": {"name": "r²SCAN perturbation theory for χ⁽²⁾, the Raman tensors, the Born charges and the vibrations at Γ, in a clamped cell at 0 K and at low optical frequency", "program": "The DFT code, with our own scripts for combining those by Veithen, Gonze and Ghosez's formula", "known_error": "In our tests on ten bulk crystals with gaps over 1.5 eV in r²SCAN, a main entry was typically 16% from the measured one and 0.6 to 1.3 times it, but three or four times off against films of AlN and GaN, and other entries were rougher."}, "notes": ["r is in Voigt's notation, with x, y and z along a, b and c. Symmetry gives the entries that aren't listed, and all change sign in the inverted crystal.", "Each largest value is over all polarisations of the light and directions of the field. The field's sense, which isn't given, is the one that makes r positive, and its parts' signs follow that.", "A field E changes the refractive index n by −n³rE/2.", "Copper's filled 3d levels lie too high in r²SCAN, which often makes the gap far too narrow, so the electrons' response may be several times too large.", "The remaining notes are on the crystal's structure and ground state.", "r²SCAN puts Cu's and Ag's filled d levels too high, so such a compound's gap is typically 0.6 to 1.1 eV too narrow, and can close."], "structure": {"cell": {"a": 5.503, "c": 9.73}, "sites": [["Ag", "2a", 0, 0, 0], ["Cu", "4d", 0, 0.5, 0.25], ["P", "2b", 0, 0, 0.5], ["S", "8i", 0.2139, 0.2139, 0.3722]], "relaxed_in": "r²SCAN", "starting_structure": "a calculated one from the Alexandria database"}, "values": {"largest_r_pm_per_V": 2.54, "largest_n3r_pm_per_V": 57.6, "largest_n3r_over_the_permittivity_along_the_field_pm_per_V": 5.77, "of_the_largest_r": {"light_polarised": "at θ = 53° from z and φ = 45° from x", "field": "at θ = 58° from z and φ = 45° from x", "electrons_part_pm_per_V": 1.83, "ions_part_pm_per_V": 0.71, "clamped_permittivity_along_the_field": 9.98, "vibrations_that_give_most": [{"frequency_cm-1": 290, "part_pm_per_V": 0.74, "kinetic_energy": "80% on S and 11% on P"}, {"frequency_cm-1": 35, "part_pm_per_V": -0.31, "kinetic_energy": "48% on Ag, 34% on Cu and 17% on S"}, {"frequency_cm-1": 164, "part_pm_per_V": 0.26, "kinetic_energy": "43% on S, 23% on Cu, 17% on P and 17% on Ag"}]}, "r_pm_per_V": {"r41": 2.24, "r63": 2.09}, "electrons_parts_pm_per_V": {"r41": 1.59, "r63": 1.58}, "ions_parts_pm_per_V": {"r41": 0.66, "r63": 0.51}, "refractive_indices_for_light_polarised": {"across c": 2.832, "along c": 2.831}}, "ground_state": {"method": "r²SCAN", "program": "dft", "energy_above_hull_meV_per_atom": 0, "magnetic_order": "none"}, "notes_on_the_results": {"notes": ["The electrons' response keeps r²SCAN's own gap, which is about 1.6 eV on its k-mesh, though a mesh can miss the band edges. The cell is clamped, as above its acoustic resonances, so the part that a piezoelectric strain adds is left out.", "The product n³r is largest for about the same light and field as r.", "The ratio of n³r to the clamped permittivity along the field is largest for about the same light and field as r."]}, "run_times": {"this_property": ["r²SCAN DFPT Raman tensors and χ⁽²⁾ with their ground state (8 atoms, 4×4×4 k-mesh, 7×7×7 k-mesh for the density and further k-points of its own for the field's response): 81 s on 16 vCPUs (AMD EPYC).", "r²SCAN DFPT Γ-point phonons, permittivity and Born charges with their ground state (8 atoms, 5×5×5 k-mesh, further k-points of its own for the field's response): 34 s on 16 vCPUs (AMD EPYC).", "Together these used 31 vCPU-minutes."]}}